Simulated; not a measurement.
{"formula": "Ti2GaN", "space_group": "P6_3/mmc", "property": "the elastic constants, and the bulk, shear and Young's moduli", "method": {"name": "small strains, starting from the crystal as relaxed in r²SCAN+D3", "program": "our DFT code", "run_in": "r²SCAN+D3", "as_run": ["Our DFT code strained the relaxed crystal, in r²SCAN+D3."], "in_general": "The cell is strained slightly along each independent direction, its atoms are relaxed, and the elastic constants are read from the stresses, in the ground state's own method and magnetic order. The moduli are Hill's means for a dense polycrystal at 0 K. They say how a perfect crystal gives at first, and nothing of when it yields or breaks. Our DFT code, VASP or ABINIT gives the forces and stresses, and our own scripts fit the constants to them. Outside our DFT code they also relax the atoms, and they correct VASP's stress for its cutoff."}, "notes": ["Our DFT code strained the relaxed crystal, in r²SCAN+D3."], "structure": {"cell": {"a": 2.982, "c": 13.182}, "sites": [["Ti", "4f", "1/3", "2/3", 0.5873], ["Ga", "2c", "1/3", "2/3", 0.25], ["N", "2a", 0, 0, 0]], "relaxed_in": "r²SCAN+D3", "starting_structure": "a calculated one from the Materials Project"}, "values": {"bulk_modulus_in_GPa": 179, "shear_modulus_in_GPa": 125, "Young's_modulus_in_GPa": 305}, "notes_on_the_results": {"notes": ["Elastic constants in GPa (atoms relaxed under strains of about 2%, x along a and y in the plane of a and b): C₁₁ = 340, C₁₂ = 86.1, C₁₃ = 110, C₃₃ = 319, C₄₄ = 136.", "A polycrystal, by Hill's mean: bulk modulus 179 GPa, shear modulus 125 GPa, Young's modulus 305 GPa, Poisson's ratio 0.22."]}, "run_times": {"this_calculation": ["Our DFT code, r²SCAN+D3 relaxation in a fixed cell for the elastic constants, 4 runs (8 atoms, 3,174 k-points): from 12 s (3 steps) to 79 s (5 steps) on 16 vCPUs, summing to 3.0 min."]}}